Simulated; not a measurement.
{"formula": "UCr2Si2", "space_group": "I4/mmm", "property": "electric field gradients and quadrupole couplings", "method": {"name": "r²SCAN", "program": "dft", "known_error": "In our tests on 74 crystals, none a known magnet or with a U, 83 quadrupole couplings lay typically 10% from the measured ones, but small ones can be far off, and in four salts with nearly degenerate d orbitals Fe's Mössbauer splittings were mostly 1.6 to 3 times too large."}, "notes": ["The gradients are for atoms at rest. Vzz is the tensor's principal value of largest size. A coupling is the size of eQVzz/h, for the isotope's tabulated quadrupole moment Q (Stone, IAEA, INDC(NDS)-0833, 2021).", "Spin–orbit coupling is left out, which can move the gradients at and beside U. In our tests it moved some heavy elements' by next to nothing, and Bi's in Bi₂Se₃ by over half.", "The remaining notes are on the crystal's structure and ground state.", "A partly filled 5f shell has several states in r²SCAN, and a calculation can end in one that is up to 0.1 eV per atom above the lowest, with another gap and another ranking of the magnetic orders. In our tests, r²SCAN's volumes for metals with moments on uranium ran from 4% too small to 7% too large.", "DFT can miss strong correlation in the 5f bands of uranium, so the real states at the Fermi level may be quite different.", "r²SCAN can give a metal moments that are too large, or that the real one lacks, and can choose the wrong order.", "r²SCAN's large moments on Cr made several metals' volumes over 5% too large in our tests."], "caution": "Some of these results are doubtful; see the notes after them.", "structure": {"cell": {"a": 4.041, "c": 10.412}, "sites": [["U", "2a", 0, 0, 0], ["Cr", "4d", 0, 0.5, 0.25], ["Si", "4e", 0, 0, 0.3865]], "relaxed_in": "r²SCAN", "starting_structure": "a measured one from the Crystallography Open Database"}, "values": {"sites": {"U": {"Vzz_1e21_V_per_m2": null}, "Cr": {"Vzz_1e21_V_per_m2": 1.87, "asymmetry": 0.0, "Vzz_axis": "along c", "isotope": "53Cr", "quadrupole_coupling_size_MHz": 6.77, "highest_NQR_line_MHz": 3.38}, "Si": {"Vzz_1e21_V_per_m2": 2.32, "asymmetry": 0.29}}}, "ground_state": {"method": "r²SCAN", "program": "dft", "energy_above_hull_meV_per_atom": 0, "magnetic_order": "ferrimagnetic", "kind_of_order_is_decided_in_this_method": false}, "notes_on_the_results": {"notes": ["In 10²¹ V/m², Vzz comes out as −4.89 (asymmetry 0.00) at U. That isn't given as a value, since the f shell may be partly filled, and this calculation can't be relied on for which of its orbitals are filled.", "By Löwdin's projections, Cr's d orbitals hold 5.03 electrons, and dxy + dx²−y² − (dxz + dyz)/2 − dz² is +0.08, with z along the axis of Vzz. These counts move charge from anions to cations, so they compare only between sites with like neighbours, and to about 0.03 electron. A positive imbalance makes Vzz more positive, but uneven p orbitals, which aren't counted, often outweigh it.", "At Si, a coarser mesh of k-points may change the gradient by up to a quarter, or by 0.04 × 10²¹ V/m² where it is small.", "The gradients are those of the magnetic state, whose order, uneven filling of the orbitals or slight distortion can give a site a gradient or an asymmetry that the structure's symmetry forbids. Where it makes a site's atoms differ, the largest is given. Vzz runs from +0.69 to +1.87 at Cr. An NQR line leaves out the hyperfine field of that order, which would split it.", "The remaining notes are on the crystal's structure and ground state.", "Its volume ends 6% larger than in the measured structure from which it began, which is beyond the usual error.", "The ground state's moments on uranium are the spins alone, without the orbital moments that spin–orbit coupling brings. The real moments on uranium, and their order, may be quite different, and in many such metals they vanish.", "The magnetic order is undecided, since most of the net moment is that of U spins, alone or in chains or layers, on which the other spins' couplings largely cancel, and no order was obtained that differs only in that these alternate."]}, "run_times": {"this_property": ["r²SCAN single point with electric field gradients (5 atoms, 4,608 k-points, spin-polarised): 56 s on 16 vCPUs (AMD EPYC).", "r²SCAN single point with electric field gradients (5 atoms, 2,304 k-points, spin-polarised): 96 s on 4 vCPUs (AMD EPYC).", "r²SCAN single point (5 atoms, 1,125 k-points, spin-polarised): 58 s on 4 vCPUs (AMD EPYC).", "Together these used 25 vCPU-minutes."]}}